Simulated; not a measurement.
{"material": "amorphous Sn₀.₆Si₀.₄O₂ on 4H-SiC", "family": "amorphous insulators on GaN and silicon carbide", "design": {"channel": "4H-SiC", "host": "Sn", "guest": "Si", "share": 0.4, "nitrogen": 0}, "what": "one periodic stack of amorphous Sn₀.₆Si₀.₄O₂ and 4H-SiC(0001), with two interfaces", "formula": "Sn21C120H24O82Si134", "method": "Quenched from the melt with the learned potential PET-MAD, and partly relaxed in r²SCAN with the channel's inner planes held. The barriers use this stack's line-up, HSE06 edges for the channel, and dielectric-dependent PBE0 edges for the vibrating glass. The channel is two mirrored halves, whose backs are capped with hydrogen and face each other across a gap.", "check_against_measurements": {"summary": "Barriers for holes were compared with 18 photoemission values from three groups, mostly of simple oxides on GaN. A change of insulator within one group's values was 0.63 eV off, against 1.03 eV for predicting no change, but among the metal oxides alone it was hardly better than predicting no change. Barriers for electrons failed the same check (1.6 eV off, no better than no change), and oxynitrides, the interface's own dipole and the other properties are unchecked.", "properties": {"barrier for holes": {"bar": "missed, with an error in a change of 0.63 eV, where 0.5 was allowed and predicting no change gives 1.03", "least_change_taken_as_resolved": "0.65 eV"}}, "failed": {"barrier for electrons": "an error in a change of 1.63 eV, against a bar of 0.50 and 1.60 for predicting no change"}}, "known_limit": "Against 12 measured cases on GaN and SiC, ten of this method's conduction edges were within about 0.8 eV, as often high as low. MgO's was about 3 eV too low, and that of an oxide of Al and Ti 1.5 eV too high. So a change in the barrier for electrons between insulators was no better than predicting none.", "caveats": ["By our own rule, a cell is partly crystallised if its cations' strongest Bragg peak is over half a perfect crystal's. Glassy ones have 0.15 to 0.4 of it, and some lie between.", "The hybrid's gaps of these glasses can miss those of real films by about 2 eV either way. Silica's is 9.9 eV against a measured 8.9 (Afanas'ev and Stesmans, 2000), and MgO's barriers on GaN are 2.3 eV for holes and 0.1 for electrons, against a measured 1.2 and 2.8 (Supardan and colleagues, 2019)."], "quench_ps": 13.8, "partly_crystallised": false, "strongest_bragg_peak_of_the_cations": 0.345, "barriers_ev": {"electrons": -0.844, "holes": 2.492}, "r2scan_gap_at_one_k_point_ev": 1.524, "largest_force_left_ev_angstrom": 0.106, "structure_from_learned_potential": {"lattice_angstrom": [[9.228, 5.328, 0.0], [-9.228, 5.328, 0.0], [0.0, 0.0, 46.876]], "sites_fractional": [["Si", 0.0056, 0.5073, 0.5847], ["Si", 0.1657, 0.8349, 0.5833], ["Si", 0.9952, 0.0001, 0.5869], ["Si", 0.1686, 0.3368, 0.5853], ["Si", 0.3324, 0.6703, 0.5841], ["Si", 0.3316, 0.1665, 0.5839], ["Si", 0.4986, 0.5015, 0.5855], ["Si", 0.6658, 0.838, 0.5859], ["Si", 0.4983, 0.0019, 0.5845], ["Si", 0.6612, 0.3327, 0.5835], ["Si", 0.8313, 0.6685, 0.5848], ["Si", 0.8337, 0.1804, 0.5864], ["C", 0.1674, 0.6701, 0.5694], ["C", 0.3321, 0.0018, 0.5706], ["C", 0.1636, 0.1662, 0.5722], ["C", 0.3343, 0.5032, 0.5716], ["C", 0.4999, 0.8358, 0.5715], ["C", 0.4966, 0.3353, 0.5705], ["C", 0.6648, 0.6689, 0.5717], ["C", 0.8327, 0.0076, 0.573], ["C", 0.665, 0.1687, 0.5709], ["C", 0.833, 0.5009, 0.5722], ["C", 0.9976, 0.8356, 0.5716], ["C", 0.003, 0.339, 0.5718], ["Si", 0.1667, 0.6669, 0.5303], ["Si", 0.3332, 0.0003, 0.5307], ["Si", 0.1656, 0.1661, 0.5315], ["Si", 0.3337, 0.5006, 0.5312], ["Si", 0.5002, 0.8337, 0.5312], ["Si", 0.4992, 0.3338, 0.5307], ["Si", 0.6659, 0.6669, 0.5314], ["Si", 0.8333, 0.0018, 0.532], ["Si", 0.6666, 0.1667, 0.5309], ["Si", 0.8335, 0.5003, 0.5313], ["Si", 0.9993, 0.8339, 0.5312], ["Si", 0.0006, 0.3342, 0.5313], ["C", 0.1667, 0.5, 0.5176], ["C", 0.3333, 0.8333, 0.5176], ["C", 0.1667, 1.0, 0.5176], ["C", 0.3333, 0.3333, 0.5176], ["C", 0.5, 0.6667, 0.5176], ["C", 0.5, 0.1667, 0.5176], ["C", 0.6667, 0.5, 0.5176], ["C", 0.8333, 0.8333, 0.5176], ["C", 0.6667, 1.0, 0.5176], ["C", 0.8333, 0.3333, 0.5176], ["C", 0.0, 0.6667, 0.5176], ["C", 0.0, 0.1667, 0.5176], ["Si", 0.1667, 0.5, 0.4772], ["Si", 0.3333, 0.8333, 0.4772], ["Si", 0.1667, 1.0, 0.4772], ["Si", 0.3333, 0.3333, 0.4772], ["Si", 0.5, 0.6667, 0.4772], ["Si", 0.5, 0.1667, 0.4772], ["Si", 0.6667, 0.5, 0.4772], ["Si", 0.8333, 0.8333, 0.4772], ["Si", 0.6667, 1.0, 0.4772], ["Si", 0.8333, 0.3333, 0.4772], ["Si", 0.0, 0.6667, 0.4772], ["Si", 0.0, 0.1667, 0.4772], ["C", 0.1667, 0.6667, 0.4637], ["C", 0.3333, 0.0, 0.4637], ["C", 0.1667, 0.1667, 0.4637], ["C", 0.3333, 0.5, 0.4637], ["C", 0.5, 0.8333, 0.4637], ["C", 0.5, 0.3333, 0.4637], ["C", 0.6667, 0.6667, 0.4637], ["C", 0.8333, 0.0, 0.4637], ["C", 0.6667, 0.1667, 0.4637], ["C", 0.8333, 0.5, 0.4637], ["C", 0.0, 0.8333, 0.4637], ["C", 0.0, 0.3333, 0.4637], ["Si", 0.1667, 0.6667, 0.4235], ["Si", 0.3333, 0.0, 0.4235], ["Si", 0.1667, 0.1667, 0.4235], ["Si", 0.3333, 0.5, 0.4235], ["Si", 0.5, 0.8333, 0.4235], ["Si", 0.5, 0.3333, 0.4235], ["Si", 0.6667, 0.6667, 0.4235], ["Si", 0.8333, 0.0, 0.4235], ["Si", 0.6667, 0.1667, 0.4235], ["Si", 0.8333, 0.5, 0.4235], ["Si", 0.0, 0.8333, 0.4235], ["Si", 0.0, 0.3333, 0.4235], ["C", 1.0, 0.5, 0.4102], ["C", 0.1667, 0.8333, 0.4102], ["C", 0.0, 0.0, 0.4102], ["C", 0.1667, 0.3333, 0.4102], ["C", 0.3333, 0.6667, 0.4102], ["C", 0.3333, 0.1667, 0.4102], ["C", 0.5, 0.5, 0.4102], ["C", 0.6667, 0.8333, 0.4102], ["C", 0.5, 1.0, 0.4102], ["C", 0.6667, 0.3333, 0.4102], ["C", 0.8333, 0.6667, 0.4102], ["C", 0.8333, 0.1667, 0.4102], ["Si", 1.0, 0.5, 0.3698], ["Si", 0.1667, 0.8333, 0.3698], ["Si", 0.0, 0.0, 0.3698], ["Si", 0.1667, 0.3333, 0.3698], ["Si", 0.3333, 0.6667, 0.3698], ["Si", 0.3333, 0.1667, 0.3698], ["Si", 0.5, 0.5, 0.3698], ["Si", 0.6667, 0.8333, 0.3698], ["Si", 0.5, 1.0, 0.3698], ["Si", 0.6667, 0.3333, 0.3698], ["Si", 0.8333, 0.6667, 0.3698], ["Si", 0.8333, 0.1667, 0.3698], ["C", 0.1667, 0.6667, 0.3563], ["C", 0.3333, 0.0, 0.3563], ["C", 0.1667, 0.1667, 0.3563], ["C", 0.3333, 0.5, 0.3563], ["C", 0.5, 0.8333, 0.3563], ["C", 0.5, 0.3333, 0.3563], ["C", 0.6667, 0.6667, 0.3563], ["C", 0.8333, 0.0, 0.3563], ["C", 0.6667, 0.1667, 0.3563], ["C", 0.8333, 0.5, 0.3563], ["C", 0.0, 0.8333, 0.3563], ["C", 0.0, 0.3333, 0.3563], ["H", 0.1667, 0.6667, 0.3335], ["H", 0.3333, 0.0, 0.3335], ["H", 0.1667, 0.1667, 0.3335], ["H", 0.3333, 0.5, 0.3335], ["H", 0.5, 0.8333, 0.3335], ["H", 0.5, 0.3333, 0.3335], ["H", 0.6667, 0.6667, 0.3335], ["H", 0.8333, 0.0, 0.3335], ["H", 0.6667, 0.1667, 0.3335], ["H", 0.8333, 0.5, 0.3335], ["H", 0.0, 0.8333, 0.3335], ["H", 0.0, 0.3333, 0.3335], ["Si", 0.0024, 0.5049, 0.9994], ["Si", 0.1685, 0.8416, 0.9998], ["Si", 0.9997, 0.0025, 0.9998], ["Si", 0.1732, 0.3391, 0.9968], ["Si", 0.3354, 0.6706, 0.0013], ["Si", 0.3426, 0.1755, 0.9998], ["Si", 0.5057, 0.5033, 0.0017], ["Si", 0.6649, 0.8379, 0.9991], ["Si", 0.5014, 0.0026, 0.0013], ["Si", 0.6717, 0.3382, 0.0022], ["Si", 0.836, 0.6716, 0.9999], ["Si", 0.8381, 0.1693, 0.9979], ["C", 0.1685, 0.6718, 0.013], ["C", 0.3365, 0.006, 0.0135], ["C", 0.1701, 0.1711, 0.0115], ["C", 0.3353, 0.5024, 0.0128], ["C", 0.5017, 0.836, 0.0147], ["C", 0.5045, 0.3373, 0.0157], ["C", 0.6696, 0.6739, 0.0131], ["C", 0.8329, 0.0024, 0.0126], ["C", 0.6717, 0.1693, 0.0129], ["C", 0.8376, 0.5055, 0.0139], ["C", 0.0012, 0.8379, 0.0139], ["C", 0.0045, 0.3364, 0.0116], ["Si", 0.1667, 0.6676, 0.0535], ["Si", 0.3337, 0.0012, 0.0537], ["Si", 0.1673, 0.1678, 0.0528], ["Si", 0.3329, 0.4996, 0.0534], ["Si", 0.5006, 0.8336, 0.0542], ["Si", 0.5004, 0.3336, 0.0546], ["Si", 0.6674, 0.6685, 0.0536], ["Si", 0.8328, 0.0002, 0.0533], ["Si", 0.6679, 0.1669, 0.0535], ["Si", 0.8343, 0.5013, 0.0538], ["Si", 0.0001, 0.8341, 0.0537], ["Si", 0.001, 0.3335, 0.0527], ["C", 0.1667, 0.5, 0.067], ["C", 0.3333, 0.8333, 0.067], ["C", 0.1667, 1.0, 0.067], ["C", 0.3333, 0.3333, 0.067], ["C", 0.5, 0.6667, 0.067], ["C", 0.5, 0.1667, 0.067], ["C", 0.6667, 0.5, 0.067], ["C", 0.8333, 0.8333, 0.067], ["C", 0.6667, 1.0, 0.067], ["C", 0.8333, 0.3333, 0.067], ["C", 0.0, 0.6667, 0.067], ["C", 0.0, 0.1667, 0.067], ["Si", 0.1667, 0.5, 0.1074], ["Si", 0.3333, 0.8333, 0.1074], ["Si", 0.1667, 1.0, 0.1074], ["Si", 0.3333, 0.3333, 0.1074], ["Si", 0.5, 0.6667, 0.1074], ["Si", 0.5, 0.1667, 0.1074], ["Si", 0.6667, 0.5, 0.1074], ["Si", 0.8333, 0.8333, 0.1074], ["Si", 0.6667, 1.0, 0.1074], ["Si", 0.8333, 0.3333, 0.1074], ["Si", 0.0, 0.6667, 0.1074], ["Si", 0.0, 0.1667, 0.1074], ["C", 0.1667, 0.6667, 0.1209], ["C", 0.3333, 0.0, 0.1209], ["C", 0.1667, 0.1667, 0.1209], ["C", 0.3333, 0.5, 0.1209], ["C", 0.5, 0.8333, 0.1209], ["C", 0.5, 0.3333, 0.1209], ["C", 0.6667, 0.6667, 0.1209], ["C", 0.8333, 0.0, 0.1209], ["C", 0.6667, 0.1667, 0.1209], ["C", 0.8333, 0.5, 0.1209], ["C", 0.0, 0.8333, 0.1209], ["C", 0.0, 0.3333, 0.1209], ["Si", 0.1667, 0.6667, 0.1612], ["Si", 0.3333, 0.0, 0.1612], ["Si", 0.1667, 0.1667, 0.1612], ["Si", 0.3333, 0.5, 0.1612], ["Si", 0.5, 0.8333, 0.1612], ["Si", 0.5, 0.3333, 0.1612], ["Si", 0.6667, 0.6667, 0.1612], ["Si", 0.8333, 0.0, 0.1612], ["Si", 0.6667, 0.1667, 0.1612], ["Si", 0.8333, 0.5, 0.1612], ["Si", 0.0, 0.8333, 0.1612], ["Si", 0.0, 0.3333, 0.1612], ["C", 1.0, 0.5, 0.1745], ["C", 0.1667, 0.8333, 0.1745], ["C", 0.0, 0.0, 0.1745], ["C", 0.1667, 0.3333, 0.1745], ["C", 0.3333, 0.6667, 0.1745], ["C", 0.3333, 0.1667, 0.1745], ["C", 0.5, 0.5, 0.1745], ["C", 0.6667, 0.8333, 0.1745], ["C", 0.5, 1.0, 0.1745], ["C", 0.6667, 0.3333, 0.1745], ["C", 0.8333, 0.6667, 0.1745], ["C", 0.8333, 0.1667, 0.1745], ["Si", 1.0, 0.5, 0.2149], ["Si", 0.1667, 0.8333, 0.2149], ["Si", 0.0, 0.0, 0.2149], ["Si", 0.1667, 0.3333, 0.2149], ["Si", 0.3333, 0.6667, 0.2149], ["Si", 0.3333, 0.1667, 0.2149], ["Si", 0.5, 0.5, 0.2149], ["Si", 0.6667, 0.8333, 0.2149], ["Si", 0.5, 1.0, 0.2149], ["Si", 0.6667, 0.3333, 0.2149], ["Si", 0.8333, 0.6667, 0.2149], ["Si", 0.8333, 0.1667, 0.2149], ["C", 0.1667, 0.6667, 0.2283], ["C", 0.3333, 0.0, 0.2283], ["C", 0.1667, 0.1667, 0.2283], ["C", 0.3333, 0.5, 0.2283], ["C", 0.5, 0.8333, 0.2283], ["C", 0.5, 0.3333, 0.2283], ["C", 0.6667, 0.6667, 0.2283], ["C", 0.8333, 0.0, 0.2283], ["C", 0.6667, 0.1667, 0.2283], ["C", 0.8333, 0.5, 0.2283], ["C", 0.0, 0.8333, 0.2283], ["C", 0.0, 0.3333, 0.2283], ["H", 0.1667, 0.6667, 0.2511], ["H", 0.3333, 0.0, 0.2511], ["H", 0.1667, 0.1667, 0.2511], ["H", 0.3333, 0.5, 0.2511], ["H", 0.5, 0.8333, 0.2511], ["H", 0.5, 0.3333, 0.2511], ["H", 0.6667, 0.6667, 0.2511], ["H", 0.8333, 0.0, 0.2511], ["H", 0.6667, 0.1667, 0.2511], ["H", 0.8333, 0.5, 0.2511], ["H", 0.0, 0.8333, 0.2511], ["H", 0.0, 0.3333, 0.2511], ["O", 0.1209, 0.3159, 0.7289], ["Sn", 0.8171, 0.8586, 0.6469], ["O", 0.637, 0.6561, 0.89], ["O", 0.1651, 0.8585, 0.9656], ["O", 0.7816, 0.2116, 0.8471], ["O", 0.4424, 0.8362, 0.9191], ["O", 0.6617, 0.8686, 0.8372], ["O", 0.823, 0.4401, 0.6591], ["O", 0.4976, 0.3286, 0.6635], ["O", 0.4551, 0.0963, 0.9155], ["O", 0.4933, 0.3946, 0.7699], ["O", 0.9261, 0.9277, 0.9133], ["O", 0.1314, 0.0486, 0.7337], ["Si", 0.2258, 0.3768, 0.9271], ["O", 0.2405, 0.0417, 0.8749], ["Sn", 0.3965, 0.2266, 0.8971], ["O", 0.8624, 0.3981, 0.8971], ["O", 0.8378, 0.2257, 0.6199], ["Sn", 0.6529, 0.0061, 0.6974], ["O", 0.0333, 0.5349, 0.6194], ["O", 0.1893, 0.3492, 0.9616], ["Sn", 0.0029, 0.5273, 0.9243], ["O", 0.5612, 0.2504, 0.8213], ["O", 0.4932, 0.004, 0.6188], ["Sn", 0.3128, 0.3118, 0.6446], ["Sn", 0.047, 0.0516, 0.8753], ["Sn", 0.6868, 0.507, 0.6479], ["O", 0.684, 0.0523, 0.9086], ["O", 0.6428, 0.3267, 0.6182], ["O", 0.1179, 0.4294, 0.9132], ["O", 0.6224, 0.8874, 0.7313], ["Si", 0.5145, 0.9956, 0.9025], ["Si", 0.4645, 0.538, 0.8871], ["O", 0.5836, 0.6235, 0.7361], ["Si", 0.5671, 0.8457, 0.8087], ["O", 0.2633, 0.8577, 0.715], ["O", 0.2085, 0.2686, 0.7907], ["Sn", 0.345, 0.0704, 0.7211], ["O", 0.8284, 0.1822, 0.716], ["Si", 0.9058, 0.5604, 0.7729], ["O", 0.3778, 0.2081, 0.9655], ["Sn", 0.7427, 0.2961, 0.7322], ["O", 0.8458, 0.1672, 0.9628], ["Si", 0.0541, 0.1605, 0.8068], ["O", 0.594, 0.011, 0.8025], ["O", 0.7524, 0.5671, 0.7683], ["O", 0.3519, 0.6858, 0.9663], ["Sn", 0.783, 0.238, 0.8065], ["O", 0.0136, 0.9955, 0.7991], ["Sn", 0.4529, 0.0809, 0.795], ["O", 0.661, 0.2345, 0.7723], ["Sn", 0.95, 0.3177, 0.871], ["O", 0.6643, 0.8396, 0.6204], ["O", 0.6409, 0.8475, 0.9626], ["Sn", 0.0143, 0.2073, 0.6945], ["O", 0.8386, 0.6775, 0.9654], ["O", 0.4283, 0.3857, 0.8712], ["O", 0.069, 0.1799, 0.842], ["O", 0.7285, 0.682, 0.6706], ["Si", 0.4797, 0.8339, 0.9521], ["O", 0.3021, 0.9771, 0.8239], ["O", 0.0323, 0.7168, 0.9144], ["O", 0.9858, 0.9885, 0.6219], ["Sn", 0.4991, 0.1497, 0.6453], ["Si", 0.838, 0.2991, 0.6514], ["O", 0.8408, 0.8456, 0.747], ["Si", 0.6106, 0.4929, 0.7441], ["O", 0.3156, 0.0457, 0.765], ["O", 0.5193, 0.4907, 0.9676], ["O", 0.4715, 0.8596, 0.6788], ["O", 0.3148, 0.6743, 0.6188], ["Sn", 0.6309, 0.4406, 0.804], ["O", 0.3868, 0.5045, 0.9187], ["Sn", 0.8404, 0.0456, 0.9305], ["O", 0.9408, 0.861, 0.8572], ["Sn", 0.7328, 0.7492, 0.8541], ["O", 0.2111, 0.2258, 0.9123], ["O", 0.003, 0.5068, 0.9652], ["O", 0.3351, 0.1642, 0.6194], ["O", 0.3448, 0.0176, 0.673], ["O", 0.5497, 0.3767, 0.921], ["Si", 0.318, 0.8526, 0.683], ["O", 0.9826, 0.9943, 0.9648], ["O", 0.6218, 0.7891, 0.7821], ["O", 0.8229, 0.6698, 0.6197], ["Si", 0.6707, 0.7915, 0.7488], ["O", 0.675, 0.4319, 0.7204], ["Si", 0.1759, 0.6819, 0.6317], ["O", 0.1788, 0.3402, 0.6198], ["O", 0.6802, 0.1641, 0.6648], ["O", 0.1942, 0.7135, 0.6653], ["O", 0.6646, 0.3432, 0.9675], ["O", 0.4, 0.6188, 0.8682], ["Sn", 0.0285, 0.9035, 0.7644], ["O", 0.8355, 0.0032, 0.6781], ["O", 0.6442, 0.5906, 0.8276], ["O", 0.3923, 0.7415, 0.8127], ["Sn", 0.2464, 0.2641, 0.7498], ["O", 0.8495, 0.4672, 0.8039], ["O", 0.9236, 0.4621, 0.7494], ["Sn", 0.9957, 0.8317, 0.9422], ["O", 0.0869, 0.4578, 0.8433], ["O", 0.1678, 0.8191, 0.6179], ["Si", 0.5295, 0.3541, 0.9541], ["O", 0.4566, 0.9756, 0.8695], ["O", 0.4947, 0.4885, 0.6211], ["Si", 0.2969, 0.9379, 0.8567], ["O", 0.982, 0.3265, 0.6673], ["O", 0.4942, 0.9795, 0.9668], ["O", 0.9331, 0.1964, 0.7943], ["O", 0.1958, 0.7653, 0.8615], ["O", 0.0325, 0.7268, 0.7756], ["O", 0.3896, 0.2761, 0.722], ["Sn", 0.2648, 0.641, 0.8448], ["O", 0.1792, 0.204, 0.6752], ["O", 0.9521, 0.1572, 0.8939], ["O", 0.5567, 0.1171, 0.718]]}, "structure_after_r2scan": {"lattice_angstrom": [[9.228, 5.328, 0.0], [-9.228, 5.328, 0.0], [0.0, 0.0, 46.876]], "sites_fractional": [["Si", 0.0032, 0.503, 0.584], ["Si", 0.1648, 0.8315, 0.583], ["Si", 0.995, 0.9964, 0.5863], ["Si", 0.1674, 0.3332, 0.5853], ["Si", 0.3312, 0.6667, 0.5838], ["Si", 0.3306, 0.1623, 0.5836], ["Si", 0.4979, 0.498, 0.5852], ["Si", 0.6644, 0.8339, 0.5855], ["Si", 0.4972, 0.9982, 0.5843], ["Si", 0.66, 0.3287, 0.5832], ["Si", 0.8307, 0.6646, 0.584], ["Si", 0.8324, 0.1753, 0.5863], ["C", 0.1661, 0.6669, 0.5693], ["C", 0.3313, 0.9984, 0.5706], ["C", 0.1633, 0.1635, 0.5722], ["C", 0.3333, 0.5001, 0.5717], ["C", 0.4988, 0.8325, 0.5715], ["C", 0.4958, 0.3319, 0.5706], ["C", 0.6643, 0.6657, 0.5716], ["C", 0.8319, 0.0042, 0.573], ["C", 0.6643, 0.1653, 0.5709], ["C", 0.8313, 0.4972, 0.5719], ["C", 0.9973, 0.8323, 0.5714], ["C", 0.0015, 0.335, 0.5719], ["Si", 0.1666, 0.6665, 0.5301], ["Si", 0.333, 0.9997, 0.5306], ["Si", 0.1655, 0.1656, 0.5314], ["Si", 0.3336, 0.5001, 0.5312], ["Si", 0.5, 0.8332, 0.5311], ["Si", 0.499, 0.3331, 0.5307], ["Si", 0.6657, 0.6663, 0.5312], ["Si", 0.8332, 0.0013, 0.5319], ["Si", 0.6664, 0.166, 0.5309], ["Si", 0.8331, 0.4994, 0.531], ["Si", 0.9994, 0.8333, 0.531], ["Si", 0.0005, 0.3334, 0.5313], ["C", 0.1667, 0.5, 0.5176], ["C", 0.3333, 0.8333, 0.5176], ["C", 0.1667, 1.0, 0.5176], ["C", 0.3333, 0.3333, 0.5176], ["C", 0.5, 0.6667, 0.5176], ["C", 0.5, 0.1667, 0.5176], ["C", 0.6667, 0.5, 0.5176], ["C", 0.8333, 0.8333, 0.5176], ["C", 0.6667, 1.0, 0.5176], ["C", 0.8333, 0.3333, 0.5176], ["C", 0.0, 0.6667, 0.5176], ["C", 0.0, 0.1667, 0.5176], ["Si", 0.1667, 0.5, 0.4772], ["Si", 0.3333, 0.8333, 0.4772], ["Si", 0.1667, 1.0, 0.4772], ["Si", 0.3333, 0.3333, 0.4772], ["Si", 0.5, 0.6667, 0.4772], ["Si", 0.5, 0.1667, 0.4772], ["Si", 0.6667, 0.5, 0.4772], ["Si", 0.8333, 0.8333, 0.4772], ["Si", 0.6667, 1.0, 0.4772], ["Si", 0.8333, 0.3333, 0.4772], ["Si", 0.0, 0.6667, 0.4772], ["Si", 0.0, 0.1667, 0.4772], ["C", 0.1667, 0.6667, 0.4637], ["C", 0.3333, 0.0, 0.4637], ["C", 0.1667, 0.1667, 0.4637], ["C", 0.3333, 0.5, 0.4637], ["C", 0.5, 0.8333, 0.4637], ["C", 0.5, 0.3333, 0.4637], ["C", 0.6667, 0.6667, 0.4637], ["C", 0.8333, 0.0, 0.4637], ["C", 0.6667, 0.1667, 0.4637], ["C", 0.8333, 0.5, 0.4637], ["C", 0.0, 0.8333, 0.4637], ["C", 0.0, 0.3333, 0.4637], ["Si", 0.1667, 0.6667, 0.4235], ["Si", 0.3333, 0.0, 0.4235], ["Si", 0.1667, 0.1667, 0.4235], ["Si", 0.3333, 0.5, 0.4235], ["Si", 0.5, 0.8333, 0.4235], ["Si", 0.5, 0.3333, 0.4235], ["Si", 0.6667, 0.6667, 0.4235], ["Si", 0.8333, 0.0, 0.4235], ["Si", 0.6667, 0.1667, 0.4235], ["Si", 0.8333, 0.5, 0.4235], ["Si", 0.0, 0.8333, 0.4235], ["Si", 0.0, 0.3333, 0.4235], ["C", 1.0, 0.5, 0.4102], ["C", 0.1667, 0.8333, 0.4102], ["C", 0.0, 0.0, 0.4102], ["C", 0.1667, 0.3333, 0.4102], ["C", 0.3333, 0.6667, 0.4102], ["C", 0.3333, 0.1667, 0.4102], ["C", 0.5, 0.5, 0.4102], ["C", 0.6667, 0.8333, 0.4102], ["C", 0.5, 1.0, 0.4102], ["C", 0.6667, 0.3333, 0.4102], ["C", 0.8333, 0.6667, 0.4102], ["C", 0.8333, 0.1667, 0.4102], ["Si", 1.0, 0.5, 0.3698], ["Si", 0.1667, 0.8333, 0.3698], ["Si", 0.0, 0.0, 0.3698], ["Si", 0.1667, 0.3333, 0.3698], ["Si", 0.3333, 0.6667, 0.3698], ["Si", 0.3333, 0.1667, 0.3698], ["Si", 0.5, 0.5, 0.3698], ["Si", 0.6667, 0.8333, 0.3698], ["Si", 0.5, 1.0, 0.3698], ["Si", 0.6667, 0.3333, 0.3698], ["Si", 0.8333, 0.6667, 0.3698], ["Si", 0.8333, 0.1667, 0.3698], ["C", 0.1667, 0.6667, 0.3563], ["C", 0.3333, 0.0, 0.3563], ["C", 0.1667, 0.1667, 0.3563], ["C", 0.3333, 0.5, 0.3563], ["C", 0.5, 0.8333, 0.3563], ["C", 0.5, 0.3333, 0.3563], ["C", 0.6667, 0.6667, 0.3563], ["C", 0.8333, 0.0, 0.3563], ["C", 0.6667, 0.1667, 0.3563], ["C", 0.8333, 0.5, 0.3563], ["C", 0.0, 0.8333, 0.3563], ["C", 0.0, 0.3333, 0.3563], ["H", 0.1667, 0.6667, 0.3335], ["H", 0.3333, 0.0, 0.3335], ["H", 0.1667, 0.1667, 0.3335], ["H", 0.3333, 0.5, 0.3335], ["H", 0.5, 0.8333, 0.3335], ["H", 0.5, 0.3333, 0.3335], ["H", 0.6667, 0.6667, 0.3335], ["H", 0.8333, 0.0, 0.3335], ["H", 0.6667, 0.1667, 0.3335], ["H", 0.8333, 0.5, 0.3335], ["H", 0.0, 0.8333, 0.3335], ["H", 0.0, 0.3333, 0.3335], ["Si", 0.0009, 0.5003, 0.9999], ["Si", 0.1677, 0.8376, 0.9998], ["Si", 0.9974, 0.9977, 0.9995], ["Si", 0.1704, 0.3346, 0.998], ["Si", 0.3341, 0.6661, 0.0016], ["Si", 0.3407, 0.1709, 0.0], ["Si", 0.5032, 0.4995, 0.0017], ["Si", 0.6647, 0.834, 0.9998], ["Si", 0.4999, 0.9984, 0.0011], ["Si", 0.6704, 0.3348, 0.002], ["Si", 0.8336, 0.6659, 0.0003], ["Si", 0.837, 0.1657, 0.9977], ["C", 0.1675, 0.6684, 0.0129], ["C", 0.3354, 0.0021, 0.0133], ["C", 0.1678, 0.1662, 0.0114], ["C", 0.334, 0.4987, 0.0132], ["C", 0.5009, 0.8327, 0.0147], ["C", 0.5031, 0.3341, 0.0155], ["C", 0.6678, 0.6695, 0.0131], ["C", 0.8325, 0.9994, 0.0126], ["C", 0.6702, 0.1659, 0.0124], ["C", 0.8361, 0.5012, 0.014], ["C", 0.9999, 0.8339, 0.0136], ["C", 0.0025, 0.3327, 0.012], ["Si", 0.1665, 0.667, 0.0535], ["Si", 0.3336, 0.0005, 0.0537], ["Si", 0.1668, 0.1665, 0.0529], ["Si", 0.3329, 0.4991, 0.0536], ["Si", 0.5005, 0.8331, 0.0543], ["Si", 0.5003, 0.3331, 0.0546], ["Si", 0.667, 0.6677, 0.0537], ["Si", 0.8328, 0.9997, 0.0533], ["Si", 0.6677, 0.1664, 0.0534], ["Si", 0.834, 0.5004, 0.0539], ["Si", 0.9999, 0.8335, 0.0537], ["Si", 0.0003, 0.3328, 0.0529], ["C", 0.1667, 0.5, 0.067], ["C", 0.3333, 0.8333, 0.067], ["C", 0.1667, 1.0, 0.067], ["C", 0.3333, 0.3333, 0.067], ["C", 0.5, 0.6667, 0.067], ["C", 0.5, 0.1667, 0.067], ["C", 0.6667, 0.5, 0.067], ["C", 0.8333, 0.8333, 0.067], ["C", 0.6667, 1.0, 0.067], ["C", 0.8333, 0.3333, 0.067], ["C", 0.0, 0.6667, 0.067], ["C", 0.0, 0.1667, 0.067], ["Si", 0.1667, 0.5, 0.1074], ["Si", 0.3333, 0.8333, 0.1074], ["Si", 0.1667, 1.0, 0.1074], ["Si", 0.3333, 0.3333, 0.1074], ["Si", 0.5, 0.6667, 0.1074], ["Si", 0.5, 0.1667, 0.1074], ["Si", 0.6667, 0.5, 0.1074], ["Si", 0.8333, 0.8333, 0.1074], ["Si", 0.6667, 1.0, 0.1074], ["Si", 0.8333, 0.3333, 0.1074], ["Si", 0.0, 0.6667, 0.1074], ["Si", 0.0, 0.1667, 0.1074], ["C", 0.1667, 0.6667, 0.1209], ["C", 0.3333, 0.0, 0.1209], ["C", 0.1667, 0.1667, 0.1209], ["C", 0.3333, 0.5, 0.1209], ["C", 0.5, 0.8333, 0.1209], ["C", 0.5, 0.3333, 0.1209], ["C", 0.6667, 0.6667, 0.1209], ["C", 0.8333, 0.0, 0.1209], ["C", 0.6667, 0.1667, 0.1209], ["C", 0.8333, 0.5, 0.1209], ["C", 0.0, 0.8333, 0.1209], ["C", 0.0, 0.3333, 0.1209], ["Si", 0.1667, 0.6667, 0.1612], ["Si", 0.3333, 0.0, 0.1612], ["Si", 0.1667, 0.1667, 0.1612], ["Si", 0.3333, 0.5, 0.1612], ["Si", 0.5, 0.8333, 0.1612], ["Si", 0.5, 0.3333, 0.1612], ["Si", 0.6667, 0.6667, 0.1612], ["Si", 0.8333, 0.0, 0.1612], ["Si", 0.6667, 0.1667, 0.1612], ["Si", 0.8333, 0.5, 0.1612], ["Si", 0.0, 0.8333, 0.1612], ["Si", 0.0, 0.3333, 0.1612], ["C", 1.0, 0.5, 0.1745], ["C", 0.1667, 0.8333, 0.1745], ["C", 0.0, 0.0, 0.1745], ["C", 0.1667, 0.3333, 0.1745], ["C", 0.3333, 0.6667, 0.1745], ["C", 0.3333, 0.1667, 0.1745], ["C", 0.5, 0.5, 0.1745], ["C", 0.6667, 0.8333, 0.1745], ["C", 0.5, 1.0, 0.1745], ["C", 0.6667, 0.3333, 0.1745], ["C", 0.8333, 0.6667, 0.1745], ["C", 0.8333, 0.1667, 0.1745], ["Si", 1.0, 0.5, 0.2149], ["Si", 0.1667, 0.8333, 0.2149], ["Si", 0.0, 0.0, 0.2149], ["Si", 0.1667, 0.3333, 0.2149], ["Si", 0.3333, 0.6667, 0.2149], ["Si", 0.3333, 0.1667, 0.2149], ["Si", 0.5, 0.5, 0.2149], ["Si", 0.6667, 0.8333, 0.2149], ["Si", 0.5, 1.0, 0.2149], ["Si", 0.6667, 0.3333, 0.2149], ["Si", 0.8333, 0.6667, 0.2149], ["Si", 0.8333, 0.1667, 0.2149], ["C", 0.1667, 0.6667, 0.2283], ["C", 0.3333, 0.0, 0.2283], ["C", 0.1667, 0.1667, 0.2283], ["C", 0.3333, 0.5, 0.2283], ["C", 0.5, 0.8333, 0.2283], ["C", 0.5, 0.3333, 0.2283], ["C", 0.6667, 0.6667, 0.2283], ["C", 0.8333, 0.0, 0.2283], ["C", 0.6667, 0.1667, 0.2283], ["C", 0.8333, 0.5, 0.2283], ["C", 0.0, 0.8333, 0.2283], ["C", 0.0, 0.3333, 0.2283], ["H", 0.1667, 0.6667, 0.2511], ["H", 0.3333, 0.0, 0.2511], ["H", 0.1667, 0.1667, 0.2511], ["H", 0.3333, 0.5, 0.2511], ["H", 0.5, 0.8333, 0.2511], ["H", 0.5, 0.3333, 0.2511], ["H", 0.6667, 0.6667, 0.2511], ["H", 0.8333, 0.0, 0.2511], ["H", 0.6667, 0.1667, 0.2511], ["H", 0.8333, 0.5, 0.2511], ["H", 0.0, 0.8333, 0.2511], ["H", 0.0, 0.3333, 0.2511], ["O", 0.1089, 0.2792, 0.7271], ["Sn", 0.8165, 0.8366, 0.6442], ["O", 0.6235, 0.6208, 0.8913], ["O", 0.1657, 0.8543, 0.9653], ["O", 0.7921, 0.1637, 0.8488], ["O", 0.4434, 0.8228, 0.9195], ["O", 0.6515, 0.8192, 0.8342], ["O", 0.8183, 0.4252, 0.6593], ["O", 0.4939, 0.3168, 0.6638], ["O", 0.4621, 0.0847, 0.915], ["O", 0.4965, 0.3304, 0.7755], ["O", 0.9118, 0.8922, 0.9134], ["O", 0.1344, 0.0124, 0.7333], ["Si", 0.2128, 0.3526, 0.9288], ["O", 0.228, 0.0073, 0.8774], ["Sn", 0.3805, 0.2001, 0.8998], ["O", 0.8487, 0.3737, 0.8961], ["O", 0.8345, 0.2148, 0.6203], ["Sn", 0.647, 0.9655, 0.6962], ["O", 0.0281, 0.5285, 0.6189], ["O", 0.1822, 0.3409, 0.9629], ["Sn", 0.9822, 0.4971, 0.925], ["O", 0.5911, 0.2177, 0.8226], ["O", 0.4907, 0.9968, 0.6188], ["Sn", 0.3143, 0.3059, 0.6435], ["Sn", 0.0291, 0.0061, 0.8753], ["Sn", 0.6838, 0.4921, 0.6471], ["O", 0.6877, 0.0343, 0.909], ["O", 0.6396, 0.3185, 0.6182], ["O", 0.0955, 0.3936, 0.9139], ["O", 0.6116, 0.8171, 0.7249], ["Si", 0.5184, 0.9804, 0.9026], ["Si", 0.4494, 0.508, 0.8881], ["O", 0.5613, 0.5538, 0.7389], ["Si", 0.5531, 0.7994, 0.8066], ["O", 0.2601, 0.8294, 0.715], ["O", 0.1969, 0.2271, 0.7902], ["Sn", 0.3528, 0.0412, 0.7231], ["O", 0.8226, 0.1327, 0.7163], ["Si", 0.9074, 0.5173, 0.7714], ["O", 0.3767, 0.2007, 0.9656], ["Sn", 0.7463, 0.2515, 0.7333], ["O", 0.8471, 0.1595, 0.9626], ["Si", 0.0452, 0.1106, 0.8065], ["O", 0.5808, 0.9656, 0.8031], ["O", 0.7508, 0.5158, 0.7679], ["O", 0.3526, 0.6783, 0.9667], ["Sn", 0.7796, 0.1925, 0.8086], ["O", 0.0088, 0.9489, 0.7967], ["Sn", 0.4575, 0.057, 0.7959], ["O", 0.6683, 0.1887, 0.7728], ["Sn", 0.9466, 0.2883, 0.8743], ["O", 0.6626, 0.8307, 0.6201], ["O", 0.643, 0.8426, 0.9626], ["Sn", 0.0063, 0.178, 0.6915], ["O", 0.8322, 0.6656, 0.9656], ["O", 0.4029, 0.3519, 0.8727], ["O", 0.0667, 0.1297, 0.841], ["O", 0.7243, 0.6658, 0.6696], ["Si", 0.4795, 0.8256, 0.9527], ["O", 0.3068, 0.9723, 0.8257], ["O", 0.0237, 0.6904, 0.9149], ["O", 0.9857, 0.981, 0.6213], ["Sn", 0.4961, 0.1381, 0.6459], ["Si", 0.8309, 0.2827, 0.6519], ["O", 0.8274, 0.7886, 0.7449], ["Si", 0.572, 0.4092, 0.7442], ["O", 0.3203, 0.0039, 0.7654], ["O", 0.5143, 0.485, 0.9673], ["O", 0.464, 0.836, 0.6765], ["O", 0.3109, 0.6676, 0.6185], ["Sn", 0.6535, 0.4094, 0.805], ["O", 0.3678, 0.4844, 0.9189], ["Sn", 0.838, 0.0212, 0.9328], ["O", 0.9242, 0.8185, 0.8567], ["Sn", 0.7162, 0.7053, 0.855], ["O", 0.2036, 0.2011, 0.9169], ["O", 0.001, 0.5002, 0.9655], ["O", 0.3331, 0.1558, 0.6194], ["O", 0.3473, 0.0045, 0.6751], ["O", 0.5385, 0.3616, 0.9209], ["Si", 0.3134, 0.8325, 0.6826], ["O", 0.975, 0.9806, 0.9641], ["O", 0.6062, 0.7471, 0.779], ["O", 0.8225, 0.6611, 0.6192], ["Si", 0.6543, 0.7293, 0.7465], ["O", 0.6637, 0.3723, 0.7216], ["Si", 0.1712, 0.6741, 0.6309], ["O", 0.1772, 0.3338, 0.62], ["O", 0.6751, 0.1468, 0.6658], ["O", 0.1854, 0.7003, 0.6647], ["O", 0.6638, 0.3422, 0.9672], ["O", 0.4001, 0.5978, 0.8677], ["Sn", 0.0161, 0.8542, 0.7619], ["O", 0.8338, 0.979, 0.6756], ["O", 0.6439, 0.5378, 0.8311], ["O", 0.3781, 0.6944, 0.811], ["Sn", 0.221, 0.2211, 0.7494], ["O", 0.8653, 0.4296, 0.8032], ["O", 0.9288, 0.4205, 0.748], ["Sn", 0.992, 0.8109, 0.9426], ["O", 0.0849, 0.4225, 0.8459], ["O", 0.166, 0.8139, 0.6178], ["Si", 0.5255, 0.3487, 0.9544], ["O", 0.4539, 0.9524, 0.87], ["O", 0.4951, 0.482, 0.6211], ["Si", 0.2948, 0.9161, 0.8576], ["O", 0.9729, 0.3101, 0.6689], ["O", 0.4919, 0.9712, 0.9666], ["O", 0.9214, 0.143, 0.7942], ["O", 0.1931, 0.7419, 0.8596], ["O", 0.0337, 0.686, 0.7726], ["O", 0.3985, 0.2606, 0.7278], ["Sn", 0.2576, 0.6105, 0.8449], ["O", 0.1844, 0.1945, 0.6746], ["O", 0.9519, 0.1248, 0.8947], ["O", 0.5553, 0.0715, 0.7201]]}, "definitions": "The barrier for holes is the channel's valence edge less the insulator's, and that for electrons is the insulator's conduction edge less the channel's. By our own rule, the glass's valence edge passes over one filled level for every 20 anions, which in oxides usually puts it 0.2 to 0.7 eV under the highest, and with nitrogen can put it further. Its conduction edge passes over up to as many empty levels that are spread over fewer than ten atoms.", "run_times": ["r²SCAN and HSE06 on the channel's crystal (8 atoms): 8 s on 16 vCPUs (Intel Xeon).", "melt, quench and vibrations of the glass with PET-MAD, 6 runs (111 atoms): 2,092 to 2,720 s each on 4 vCPUs (AMD EPYC).", "r²SCAN relaxation of the glass in the DFT code, 6 runs (111 atoms): 182 to 500 s each on 16 vCPUs (AMD EPYC, Intel Xeon).", "levels of the glass in the DFT code, once with HSE06 and twice with dielectric-dependent PBE0, 6 runs (111 atoms): 338 to 710 s each on 16 vCPUs (AMD EPYC, Intel Xeon).", "melt and quench of the insulator on the channel with PET-MAD, 10 runs (285 atoms): 977 to 1,738 s each on 16 vCPUs (AMD EPYC, Intel Xeon).", "r²SCAN relaxation of the stack in the DFT code, 10 runs (381 atoms): 234 to 699 s each on 16 vCPUs (Intel Xeon)."]}